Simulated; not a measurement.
{"formula": "Sc2HfRh3", "space_group": "P4/mmm", "property": "optical response and colour of a metal", "method": {"name": "r²SCAN", "program": "dft", "known_error": "In our tests on 21 metals, its reflectance near 633 nm missed the measured one by 4 percentage points in the median, but by 19 to 28 in copper, TiN and AuAl₂, and in an earlier test by 38 in VN."}, "notes": ["The spectrum is that of independent particles, without local fields or spin–orbit coupling. The free electrons' damping isn't calculated, but taken as 0.1 eV. The transitions between bands are smeared by 0.1 eV, and their lifetimes, which would smooth peaks and dips, are left out.", "A reflectance is a flat surface's at normal incidence, and the colour is that of its mirror reflection in daylight. They and ε are means over polarisations. The film is free-standing and has that mean ε, and the sunlight is AM1.5G. The sphere is far smaller than the wavelength, and a value for a range is a mean over photon energy. The dip is the lowest clear local minimum from 390 to 750 nm, and its place is only rough.", "The lowest plasmon is taken as the first energy at which ε₁ rises through zero with an ε₂ under 2, or under 5 if that zero is sharp. The strongest peak of energy loss can lie far higher. Over 8 eV ε₁ often grazes zero, so the plasmon can be many eV wide, and another zero could have counted. Its energy hasn't been tested against measurement."], "structure": {"cell": {"a": 3.234, "c": 9.684}, "sites": [["Sc", "2g", 0, 0, 0.3367], ["Hf", "1a", 0, 0, 0], ["Rh", "1d", 0.5, 0.5, 0.5], ["Rh", "2h", 0.5, 0.5, 0.1621]], "relaxed_in": "r²SCAN", "starting_structure": "a calculated one from the Alexandria database"}, "values": {"unscreened_plasma_energy_of_free_electrons_eV": 5.1, "polarisation_of_plasmon_and_onset": "none, as they are those of the mean ε", "lowest_plasmon_eV": 11.74, "interband_onset_eV": null, "reflectance_percent": {"450 nm": 31, "550 nm": 37, "633 nm": 51, "650 nm": 53}, "permittivity_at_633_nm": {"ε1": -3.5, "ε2": 10}, "dip_in_reflectance": {"wavelength_nm": 420, "reflectance_percent": 31}, "interband_ε2": {"0.5 eV": 58, "0.75 eV": 27, "1 eV": 16, "1.25 eV": 16, "1.5 eV": 15, "2 eV": 9.5, "3 eV": 7.2, "5 eV": 14}, "plasmonic_quality_−ε1/ε2_at_633_nm": 0.34, "colour_CIELAB": {"L*": 69, "a*": 9, "b*": 10, "C*": 14}, "sunlight_absorbed_by_an_opaque_piece_percent": 44, "daylight_through_a_10_nm_film_percent": 46, "width_of_hyperbolic_range_eV": 0.0, "absorption_of_a_small_sphere_in_water_um2_per_um3": {"400 to 700 nm": 20, "700 to 1350 nm": 7.7}, "mean_interband_ε2_from_800_to_2500_nm": 23}, "ground_state": {"method": "r²SCAN", "program": "dft", "energy_above_hull_meV_per_atom": 11, "magnetic_order": "none"}, "notes_on_the_results": {"notes": ["The free electrons' plasma energy is 5.10 eV (5.1 across c and 5.2 along c). The mean ε₁ first rises through zero at 2.21 eV, but with an ε₂ of 8.0 that is too damped to count as a plasmon. The lowest zero that is sharp, or has little loss, is the plasmon at 11.74 eV.", "Up to 8 eV, the mean ε₂ of the transitions between bands has a local peak of 24 at 4.4 eV. It is already over 1 at 0.3 eV, the lowest energy that is looked at, so no onset is given. A clear window, in which it stays under 1 just above the plasmon, is looked for only where the plasmon lies under 5 eV.", "Between 0.5 and 5 eV, a small sphere of it in water absorbs with its most prominent peak at 2.16 eV, where its cross-section for each volume is 25 μm² per μm³ and ε is −0.52 + 8.1i for the polarisation that absorbs most. By 5 eV that cross-section has risen further, to 39. The sphere's plasmon needs ε₁ near −3.5 and a small ε₂.", "From 2.20 eV to 2.25 eV, ε₁ is negative for one polarisation and positive for another. But to count as hyperbolic it has to be larger in size than ε₂ in both, and no such range is 0.05 eV wide. Within that stretch it comes nearest at 2.22 eV, where ε is 0.33 + 7.8i across c and −0.41 + 8.3i along c."]}, "run_times": {"this_property": ["r²SCAN single point with independent-particle optics (6 atoms, 588 k-points, 147-point k-mesh for the optics, 114 bands, k·p interpolation between the k-points): 35 s on 4 vCPUs (AMD EPYC)."]}}